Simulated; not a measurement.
{"formula": "Na3USe4", "space_group": "Cmmm", "property": "band gap", "method": {"name": "HSE06, without phonons or spin–orbit coupling", "program": "dft", "known_error": "We have no test on such magnets, and in our tests on four magnetic dioxides of actinides HSE06 missed the measured gap by 0.3 eV on average."}, "notes": ["Whether the gap is direct is judged in the zone of the magnetic cell, which is twice as large as the crystal's primitive cell and folds its bands.", "Spin–orbit coupling, which is left out, splits a partly filled f shell, and may change this gap markedly.", "The remaining notes are on the crystal's structure and ground state.", "A partly filled 5f shell has several states in r²SCAN, and a calculation can end in one that is up to 0.1 eV per atom above the lowest, with another gap and another ranking of the magnetic orders.", "The ground state's moments on uranium are the spins alone, without the orbital moments that spin–orbit coupling brings. The real moments on uranium, and their order, may be quite different, or they may vanish.", "r²SCAN puts the filled 5f levels of uranium too high and the empty ones too low, so the real gap may be much wider than r²SCAN's.", "r²SCAN+rVV10 can choose the wrong magnetic order, or give one to a crystal that really has none."], "caution": "The crystal's structure or ground state is in some doubt; see the notes after the results.", "values": {"band_gap_eV": 1.77, "gap_type": "indirect", "least_direct_gap_eV": 1.85, "band_gap_with_spin_orbit_eV": null}, "structure": {"cell": {"a": 8.314, "b": 11.568, "c": 4.19}, "sites": [["Na", "2a", 0, 0, 0], ["Na", "4f", 0.25, 0.25, 0.5], ["U", "2b", 0.5, 0, 0], ["Se", "4h", 0.2711, 0, 0.5], ["Se", "4i", 0, 0.2695, 0]], "relaxed_in": "r²SCAN+rVV10", "starting_structure": "a calculated one, made by putting other elements into a structure from the Materials Project or the Crystallography Open Database and relaxing it with the learned potential PET-OMat"}, "ground_state": {"method": "r²SCAN+rVV10", "program": "dft", "energy_above_hull_meV_per_atom": 27, "band_gap_eV": 0.93, "band_gap_with_spin_orbit_eV": 0.79, "magnetic_order": "antiferromagnetic"}, "notes_on_the_results": {"notes": ["HSE06 with spin–orbit coupling isn't set up here for magnets. The change that the coupling makes in r²SCAN+rVV10 would leave a gap of 1.63 eV, but what it does to this partly filled shell there needn't hold in HSE06.", "The remaining notes are on the crystal's structure and ground state.", "The crystal lies 27 meV per atom above another structure of this formula, one from Alexandria in space group P2/c."]}, "run_times": {"this_property": ["HSE06 single point with band energies, 2 runs (16 atoms, 3×3×3 k-mesh, bands at 9 k-points, spin-polarised): 8.1 to 11 min each on 16 vCPUs (Intel Xeon).", "PBEsol+U single point, 2 runs (16 atoms, 8 k-points, spin-polarised): 10 to 12 s each on 4 vCPUs (AMD EPYC).", "PBEsol+U search for the lowest filling of the orbitals (16 atoms, 8 k-points, spin-polarised, light settings): 48 s on 4 vCPUs (AMD EPYC).", "Together these used 5.2 vCPU-hours."]}}